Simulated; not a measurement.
{"material": "amorphous SiO₂/largely crystalline HfO₂ with an oxide layer of 50% Dy and 50% Nb", "family": "dipole layers between amorphous silica and largely crystalline hafnia", "design": {"dopant": "Dy", "codopant": "Nb", "share": 50}, "added_cations_1e14_per_cm2": {"Dy": 3.63, "Nb": 3.63}, "method": "Learned potentials made this structure. NEP89 quenched the two films, and PET-MAD relaxed them, and then, with every mass set to 25 u, melted the middle of the stack at 5000 K, held it at 3200 K for 4.5 ps, cooled it to 1400 K in 9 ps and then to 100 K, and relaxed it. r²SCAN in our DFT code at 500 eV (PAW, Γ point, dipole correction) then relaxed it for up to 12 steps, towards 0.12 eV/Å. Atoms tagged 0 stayed where the potentials put them, and those tagged 2 moved as one body. The undoped stacks' and crystalline oxides' values were calculated beforehand in our DFT code, with the same PAW files. A threshold shift is the vacuum step of a blank, which is the same stack with a layer of HfO₂, less this stack's. The learned potential is poor for open 4f shells, so it melted Y in place of Dy, and only the DFT relaxation tells the two apart. There Dy is trivalent, with its 4f electrons held in the core, so their levels are left out of the gap.", "check_against_measurements": "This method missed its check: for six elements, differences between mean shifts were 0.32 V off, where 0.25 was allowed and predicting no change gives 0.44. That supports a large change's direction, and not its size. The other quantities are unchecked. Measured with Dy alone, in other stacks: about −0.25 V from a 1 nm cap, of which an unknown share reached the interface (Van Elshocht et al., Journal of Vacuum Science and Technology B 27, 209, 2009). No measured shift was compared for Nb.", "limits": "There is no silicon channel, gate metal or fixed charge, and the layer was put at the interface by hand. The potentials have no explicit long-range electrostatics. PET-MAD's energies favour large dipoles more than r²SCAN's do, so it probably exaggerates differences between layers. The slab's free faces can set its gap. The melt's height is fixed by an assumed volume for each oxide, which the added thickness mostly repeats.", "note": "This is one small glass. Its step scatters from glass to glass by 0.6 to 1.2 V, depending on the layer, so only the mean of many is a prediction. A state's shares are as our DFT code divides it among the atoms, and another division would give other shares.", "caution": "Some of these results are doubtful; see the notes after them.", "zero_of_the_shifts": "The blank only adds HfO₂ to HfO₂, which should shift nothing, yet its vacuum step lies 0.26 ± 0.05 V from that of the stack with no layer, for an unknown cause. So the zero of these shifts is unsure by about that much, and those from the blank were mostly more negative than the measured ones.", "threshold_shift_of_all_cells_V": {"mean": -0.308, "standard_error": 0.074, "cells": 126, "mean_from_the_stack_with_no_layer": -0.041}, "r2SCAN": {"vacuum_step_hafnia_less_silica_eV": -1.317, "slab_gap_eV": 3.498, "highest_filled_state_shares": {"O": 0.95, "Si": 0.0, "Hf": 0.05, "Dy": 0.0, "Nb": 0.0}, "lowest_empty_state_shares": {"O": 0.3, "Si": 0.01, "Hf": 0.02, "Dy": 0.01, "Nb": 0.66}, "threshold_shift_V": -0.1, "largest_force_left_eV_per_angstrom": 0.084, "dopants": {"Dy": {"effective_coordination_number": 5.64, "oxygen_bond_angstrom": 2.297, "share_of_its_oxygens_on_Si": 0.22, "share_of_its_oxygens_on_Hf": 0.5}, "Nb": {"effective_coordination_number": 4.81, "oxygen_bond_angstrom": 1.929, "share_of_its_oxygens_on_Si": 0.22, "share_of_its_oxygens_on_Hf": 0.44}}, "Si_O_Si_bridges": 44, "oxygens_on_one_Si": 8, "O_O_bonds": 0}, "structure_from_the_learned_potentials": {"cell_angstrom": [10.5, 10.5, 30.0], "elements": "O O O O O O Si O O O O O Si Si O O Si O O Si O O Si Si O O O Si O Si Si O O O O O Si O O O Si O O Si Si Si O Si Si Si Si Si O O Si Si O O O O O Si O O Si O O O O O O O Hf O Hf Hf O Hf Hf Hf O Hf O O O O O O O Hf Hf O Hf Hf O O O O Hf O O O Hf O O O O Hf O O O O O Hf O O O Hf Hf Hf O Hf O O O Hf Hf O O O O O O O O O O Hf Hf O O O Hf O O O Dy Dy O O Nb O O Nb O O O O Dy O Nb O Dy O O O Nb O", "tags": "110111010000111101000011111101010110011010100010111110011111100110000001211121212222122121212111212211212112111221112111122221221122122221211122111111111111111111111111", "positions_angstrom": [[6.205, 3.744, 11.361], [3.275, 8.713, 12.968], [5.738, 10.232, 6.535], [3.4, 4.675, 18.878], [3.493, 3.627, 12.282], [4.586, 2.141, 10.349], [6.43, 6.566, 7.763], [1.993, 5.904, 11.99], [1.25, 0.537, 7.648], [0.655, 1.933, 5.528], [3.642, 8.702, 6.973], [6.142, 5.999, 9.285], [6.263, 1.042, 13.394], [4.852, 6.341, 10.182], [10.062, 1.308, 9.313], [5.551, 8.056, 14.072], [0.728, 7.141, 8.164], [2.179, 1.866, 9.73], [9.621, 7.134, 5.617], [8.644, 1.46, 8.502], [10.139, 5.967, 7.921], [3.02, 0.403, 5.855], [4.602, 3.593, 11.089], [0.036, 0.115, 13.335], [10.036, 6.857, 11.955], [9.821, 1.471, 12.874], [9.362, 6.863, 14.468], [2.262, 4.532, 12.846], [0.461, 9.756, 5.422], [6.226, 7.02, 12.971], [0.999, 1.764, 8.684], [4.12, 4.894, 10.241], [2.16, 6.698, 7.512], [0.953, 6.848, 9.711], [5.163, 10.42, 13.019], [4.944, 6.432, 7.049], [1.363, 0.512, 6.031], [7.815, 2.366, 9.655], [9.718, 9.234, 13.104], [7.773, 0.113, 8.276], [3.571, 1.019, 9.811], [8.379, 9.39, 6.106], [8.733, 3.547, 12.029], [7.14, 9.61, 7.163], [4.124, 10.233, 6.912], [3.674, 7.267, 7.684], [3.833, 9.692, 15.314], [10.28, 2.947, 6.512], [0.997, 6.979, 11.288], [9.186, 7.683, 13.06], [2.423, 9.59, 11.929], [7.51, 2.763, 11.224], [0.878, 3.669, 12.788], [0.056, 8.493, 7.568], [9.87, 8.713, 6.116], [4.469, 9.241, 13.887], [1.508, 0.185, 12.675], [1.412, 8.525, 11.347], [7.144, 1.413, 12.097], [7.644, 7.728, 12.571], [0.197, 0.261, 14.925], [9.252, 5.818, 6.565], [8.962, 2.128, 7.05], [5.273, 6.914, 11.637], [9.894, 3.073, 13.111], [9.746, 4.379, 5.921], [3.961, 7.389, 9.279], [6.796, 8.162, 7.826], [7.65, 5.815, 6.97], [4.055, 0.388, 8.406], [0.745, 3.134, 7.828], [3.349, 10.292, 10.821], [5.179, 6.785, 23.048], [10.459, 4.591, 18.953], [5.217, 0.672, 19.16], [8.63, 5.786, 19.089], [5.178, 2.901, 24.521], [6.945, 8.452, 20.386], [3.428, 4.197, 24.151], [1.718, 0.698, 19.169], [1.679, 2.902, 24.523], [6.93, 9.448, 24.148], [10.429, 0.418, 22.762], [6.928, 2.947, 22.566], [7.007, 9.879, 18.802], [5.181, 8.153, 24.519], [5.178, 0.094, 24.573], [5.17, 4.394, 20.622], [3.426, 2.946, 22.566], [1.688, 5.754, 19.258], [3.429, 9.448, 24.148], [8.693, 9.588, 20.654], [6.926, 4.197, 24.151], [10.389, 3.296, 20.568], [5.148, 9.611, 20.506], [1.701, 4.371, 20.75], [3.429, 0.419, 22.759], [6.932, 1.884, 19.076], [8.676, 6.784, 23.049], [10.432, 8.198, 22.562], [1.728, 9.602, 20.555], [8.689, 1.861, 20.973], [10.429, 9.445, 24.15], [1.637, 1.834, 20.874], [3.43, 5.67, 22.762], [8.65, 4.405, 20.668], [5.168, 1.847, 20.914], [1.678, 6.783, 23.046], [8.824, 0.792, 17.176], [9.566, 3.521, 14.662], [9.067, 5.448, 16.99], [8.679, 8.152, 24.52], [8.678, 0.094, 24.578], [6.908, 3.291, 20.482], [3.278, 7.25, 18.756], [3.381, 9.864, 18.571], [10.429, 2.945, 22.569], [8.644, 0.661, 19.292], [10.438, 8.471, 20.385], [3.459, 3.258, 20.467], [0.007, 7.136, 18.775], [5.18, 1.534, 23.048], [3.43, 8.197, 22.564], [1.678, 5.343, 24.574], [5.178, 5.343, 24.575], [5.244, 5.796, 19.034], [1.678, 1.534, 23.05], [8.68, 2.903, 24.524], [6.997, 7.115, 18.89], [6.925, 4.631, 18.859], [8.675, 5.343, 24.577], [6.927, 5.67, 22.761], [1.674, 7.063, 20.869], [6.932, 8.198, 22.563], [1.678, 8.152, 24.518], [6.931, 0.422, 22.761], [1.679, 0.093, 24.576], [3.43, 8.467, 20.393], [10.428, 4.197, 24.153], [6.9, 3.408, 16.198], [5.137, 7.078, 20.778], [8.748, 7.073, 20.816], [8.68, 1.535, 23.052], [10.426, 5.67, 22.763], [2.708, 4.926, 14.373], [3.467, 1.851, 19.013], [10.416, 3.285, 17.072], [7.968, 5.025, 15.091], [3.949, 3.231, 16.194], [9.184, 8.781, 16.494], [3.518, 8.621, 16.915], [5.43, 2.348, 13.935], [4.896, 5.629, 16.962], [5.549, 2.298, 15.845], [5.492, 0.845, 17.077], [1.343, 8.932, 16.85], [2.851, 7.051, 16.046], [5.295, 8.419, 17.09], [0.101, 7.062, 16.392], [10.267, 2.084, 19.002], [10.47, 10.269, 16.704], [10.426, 10.005, 18.869], [7.118, 9.715, 16.544], [1.178, 1.271, 17.206], [6.948, 0.591, 14.803], [6.478, 5.66, 13.743], [3.29, 5.082, 16.21], [1.504, 5.005, 17.007]]}, "structure_after_r2SCAN": {"cell_angstrom": [10.5, 10.5, 30.0], "elements": "O O O O O O Si O O O O O Si Si O O Si O O Si O O Si Si O O O Si O Si Si O O O O O Si O O O Si O O Si Si Si O Si Si Si Si Si O O Si Si O O O O O Si O O Si O O O O O O O Hf O Hf Hf O Hf Hf Hf O Hf O O O O O O O Hf Hf O Hf Hf O O O O Hf O O O Hf O O O O Hf O O O O O Hf O O O Hf Hf Hf O Hf O O O Hf Hf O O O O O O O O O O Hf Hf O O O Hf O O O Dy Dy O O Nb O O Nb O O O O Dy O Nb O Dy O O O Nb O", "tags": "110111010000111101000011111101010110011010100010111110011111100110000001211121212222122121212111212211212112111221112111122221221122122221211122111111111111111111111111", "positions_angstrom": [[6.212, 3.78, 11.327], [3.282, 8.746, 12.952], [5.738, 10.232, 6.535], [3.391, 4.924, 18.671], [3.514, 3.696, 12.287], [4.581, 2.163, 10.353], [6.43, 6.566, 7.763], [2.048, 5.999, 11.982], [1.25, 0.537, 7.648], [0.655, 1.933, 5.528], [3.642, 8.702, 6.973], [6.142, 5.999, 9.285], [6.28, 1.087, 13.318], [4.85, 6.346, 10.173], [10.062, 1.299, 9.309], [5.579, 8.1, 14.034], [0.728, 7.141, 8.164], [2.18, 1.854, 9.728], [9.621, 7.134, 5.617], [8.644, 1.46, 8.502], [10.139, 5.967, 7.921], [3.02, 0.403, 5.855], [4.608, 3.619, 11.081], [0.049, 0.205, 13.229], [10.054, 6.9, 11.926], [9.875, 1.576, 12.758], [9.384, 7.021, 14.412], [2.293, 4.622, 12.831], [0.461, 9.756, 5.422], [6.25, 7.076, 12.918], [0.999, 1.764, 8.684], [4.114, 4.904, 10.216], [2.16, 6.698, 7.512], [0.962, 6.852, 9.703], [5.226, 10.432, 12.923], [4.944, 6.432, 7.049], [1.363, 0.512, 6.031], [7.83, 2.409, 9.62], [9.723, 9.338, 12.965], [7.773, 0.113, 8.276], [3.583, 1.031, 9.806], [8.379, 9.39, 6.106], [8.739, 3.636, 11.976], [7.14, 9.61, 7.163], [4.124, 10.233, 6.912], [3.674, 7.267, 7.684], [3.897, 9.807, 15.229], [10.28, 2.947, 6.512], [1.017, 7.027, 11.269], [9.199, 7.786, 12.979], [2.442, 9.619, 11.9], [7.529, 2.82, 11.184], [0.9, 3.781, 12.723], [0.056, 8.493, 7.568], [9.87, 8.713, 6.116], [4.51, 9.29, 13.818], [1.544, 0.239, 12.627], [1.417, 8.576, 11.305], [7.195, 1.464, 12.049], [7.655, 7.8, 12.498], [0.162, 0.354, 14.822], [9.252, 5.818, 6.565], [8.962, 2.128, 7.05], [5.273, 6.95, 11.611], [9.923, 3.171, 13.031], [9.746, 4.379, 5.921], [3.961, 7.389, 9.279], [6.796, 8.162, 7.826], [7.65, 5.815, 6.97], [4.055, 0.388, 8.406], [0.745, 3.134, 7.828], [3.391, 10.296, 10.805], [5.178, 7.104, 22.924], [10.47, 4.856, 18.858], [5.213, 0.934, 19.055], [8.646, 6.048, 18.978], [5.178, 3.22, 24.397], [6.947, 8.726, 20.275], [3.428, 4.516, 24.027], [1.726, 0.946, 19.042], [1.678, 3.22, 24.4], [6.929, 9.767, 24.025], [10.428, 0.737, 22.639], [6.928, 3.266, 22.443], [7.0, 10.138, 18.725], [5.181, 8.472, 24.395], [5.178, 0.412, 24.449], [5.153, 4.695, 20.456], [3.426, 3.265, 22.442], [1.686, 6.02, 19.154], [3.428, 9.766, 24.025], [8.693, 9.875, 20.561], [6.926, 4.516, 24.027], [10.391, 3.563, 20.44], [5.142, 9.903, 20.416], [1.731, 4.656, 20.632], [3.428, 0.738, 22.635], [6.926, 2.149, 18.964], [8.676, 7.102, 22.925], [10.432, 8.516, 22.439], [1.727, 9.887, 20.45], [8.686, 2.158, 20.853], [10.428, 9.764, 24.026], [1.624, 2.12, 20.73], [3.429, 5.989, 22.638], [8.648, 4.69, 20.549], [5.162, 2.156, 20.792], [1.678, 7.102, 22.923], [8.797, 0.971, 17.08], [9.6, 3.622, 14.585], [9.086, 5.66, 16.894], [8.679, 8.471, 24.396], [8.678, 0.413, 24.454], [6.903, 3.579, 20.35], [3.271, 7.497, 18.672], [3.375, 10.112, 18.475], [10.429, 3.264, 22.445], [8.635, 0.928, 19.191], [10.437, 8.744, 20.27], [3.466, 3.538, 20.323], [0.019, 7.388, 18.662], [5.179, 1.853, 22.924], [3.429, 8.515, 22.44], [1.678, 5.662, 24.45], [5.178, 5.662, 24.452], [5.27, 6.092, 18.889], [1.678, 1.852, 22.927], [8.68, 3.221, 24.4], [7.026, 7.391, 18.768], [6.934, 4.905, 18.728], [8.674, 5.662, 24.453], [6.927, 5.988, 22.637], [1.67, 7.351, 20.754], [6.932, 8.517, 22.44], [1.678, 8.47, 24.394], [6.931, 0.74, 22.637], [1.679, 0.411, 24.452], [3.432, 8.753, 20.286], [10.427, 4.516, 24.029], [6.95, 3.531, 16.06], [5.151, 7.372, 20.65], [8.754, 7.363, 20.698], [8.68, 1.853, 22.928], [10.426, 5.988, 22.639], [2.701, 5.032, 14.361], [3.465, 2.11, 18.89], [10.423, 3.516, 16.958], [8.035, 5.151, 15.006], [4.015, 3.407, 16.118], [9.187, 8.948, 16.45], [3.486, 8.796, 16.844], [5.415, 2.391, 13.812], [4.927, 5.856, 16.824], [5.585, 2.435, 15.717], [5.503, 1.023, 16.982], [1.357, 9.165, 16.797], [2.804, 7.218, 16.011], [5.262, 8.597, 17.106], [0.152, 7.253, 16.298], [10.229, 2.348, 18.873], [10.432, 10.464, 16.617], [10.42, 10.258, 18.779], [7.102, 9.847, 16.504], [1.143, 1.494, 17.088], [6.951, 0.688, 14.744], [6.51, 5.713, 13.675], [3.307, 5.22, 16.192], [1.472, 5.188, 16.904]]}, "notes_on_the_results": {"known_limit": "Where our DFT code holds a lanthanide's 4f shell in the core, it uses pslibrary's PAW files with an added f projector. That projector was set by agreement with VASP, so a repeat in VASP isn't wholly independent. "}, "run_times": ["melt and quench of 2 cells with the learned potential PET-MAD, 64 runs (168 atoms): 1,987 to 5,715 s each on 4 vCPUs (AMD EPYC, Intel Xeon).", "r²SCAN relaxation in our DFT code, 127 runs (168 atoms): 121 to 622 s each on 16 vCPUs (AMD EPYC, Intel Xeon).", "HSE06 single point in our DFT code, 4 runs (168 atoms): 424 to 1,151 s each on 16 vCPUs (AMD EPYC, Intel Xeon)."]}